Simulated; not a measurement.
{"material": "amorphous SiO₂/largely crystalline HfO₂ with an oxide layer of 50% Be and 50% Ra", "family": "dipole layers between amorphous silica and largely crystalline hafnia", "design": {"dopant": "Ra", "codopant": "Be", "share": 50}, "added_cations_1e14_per_cm2": {"Be": 3.63, "Ra": 3.63}, "method": "Learned potentials made this structure. NEP89 quenched the two films, and PET-MAD relaxed them, and then, with every mass set to 25 u, melted the middle of the stack at 5000 K, held it at 3200 K for 4.5 ps, cooled it to 1400 K in 9 ps and then to 100 K, and relaxed it. r²SCAN at 500 eV (PAW, Γ point, dipole correction) then relaxed it for up to 12 steps, towards 0.12 eV/Å. Atoms tagged 0 stayed where the potentials put them, and those tagged 2 moved as one body. The undoped stacks' and crystalline oxides' values were calculated beforehand in the DFT code, with the same PAW files. A threshold shift is the vacuum step of a blank, which is the same stack with a layer of HfO₂, less this stack's.", "check_against_measurements": "This method missed its check: for six elements, differences between mean shifts were 0.32 V off, where 0.25 was allowed and predicting no change gives 0.44. That supports a large change's direction, and not its size. The other quantities are unchecked. No measured shift was compared for Be. No measured shift was compared for Ra.", "limits": "There is no silicon channel, gate metal or fixed charge, and the layer was put at the interface by hand. The potentials have no explicit long-range electrostatics. PET-MAD's energies favour large dipoles more than r²SCAN's do, so it probably exaggerates differences between layers. The slab's free faces can set its gap. The melt's height is fixed by an assumed volume for each oxide, which the added thickness mostly repeats.", "note": "This is one small glass. Its step scatters from glass to glass by 0.6 to 1.2 V, depending on the layer, so only the mean of many is a prediction. A state's shares are as the DFT code divides it among the atoms, and another division would give other shares.", "zero_of_the_shifts": "The blank only adds HfO₂ to HfO₂, which should shift nothing, yet its vacuum step lies 0.26 ± 0.05 V from that of the stack with no layer, for an unknown cause. So the zero of these shifts is unsure by about that much, and those from the blank were mostly more negative than the measured ones.", "threshold_shift_of_all_cells_V": {"mean": -0.628, "standard_error": 0.077, "cells": 128, "mean_from_the_stack_with_no_layer": -0.363}, "r2SCAN": {"vacuum_step_hafnia_less_silica_eV": -0.909, "slab_gap_eV": 4.521, "highest_filled_state_shares": {"O": 0.95, "Si": 0.0, "Hf": 0.04, "Ra": 0.0, "Be": 0.0}, "lowest_empty_state_shares": {"O": 0.43, "Si": 0.01, "Hf": 0.55, "Ra": 0.02, "Be": 0.0}, "threshold_shift_V": -0.731, "largest_force_left_eV_per_angstrom": 0.097, "dopants": {"Be": {"effective_coordination_number": 3.39, "oxygen_bond_angstrom": 1.592, "share_of_its_oxygens_on_Si": 0.73, "share_of_its_oxygens_on_Hf": 0.36}, "Ra": {"effective_coordination_number": 5.66, "oxygen_bond_angstrom": 2.784, "share_of_its_oxygens_on_Si": 0.35, "share_of_its_oxygens_on_Hf": 0.65}}, "Si_O_Si_bridges": 43, "oxygens_on_one_Si": 10, "O_O_bonds": 0}, "HSE06_on_that_structure": {"vacuum_step_hafnia_less_silica_eV": -1.024, "slab_gap_eV": 5.585}, "structure_from_the_learned_potentials": {"cell_angstrom": [10.5, 10.5, 29.0], "elements": "O O Si O Si O Si O O O O Si O Si O O Si O O O O O O Si O O O O Si O O O Si Si Si O O Si O O Si O Si O O Si Si O O Si O Si Si O Si Si O O O O O O O O O O O Si O O Si Si O O Hf Hf O O O Hf Hf O O O O Hf Hf O Hf O Hf Hf O O O O O O O Hf Hf O O O O O O O O O Hf Hf O O O Hf Hf O O Hf O Hf O O O O Hf O Hf Hf O Hf Hf O O O O O Hf O Hf O O O O Ra O Be Be Ra O O Ra Be O O Be O O Ra", "tags": "0000110011101101010100000011000010000101101100111010111101000110010010101112212211121221222121112122111121111221121212222122211122211222121212211111111111111111", "positions_angstrom": [[2.664, 7.051, 7.609], [5.564, 3.476, 8.08], [6.219, 0.589, 7.11], [2.446, 10.055, 9.02], [1.749, 5.819, 12.721], [6.808, 9.515, 10.232], [6.163, 3.412, 6.58], [1.375, 8.033, 5.576], [9.552, 8.896, 11.581], [6.737, 6.898, 10.237], [2.111, 0.167, 16.453], [8.824, 4.387, 7.398], [2.968, 6.901, 12.541], [4.683, 2.281, 11.486], [7.292, 1.156, 8.222], [0.366, 6.602, 12.211], [5.41, 6.345, 6.086], [3.681, 7.22, 9.953], [6.736, 7.254, 5.777], [10.478, 10.44, 9.721], [0.376, 8.959, 7.828], [8.032, 5.595, 8.078], [9.531, 3.603, 8.638], [0.558, 3.048, 8.66], [3.46, 4.846, 8.659], [6.916, 9.828, 6.376], [1.612, 5.234, 14.208], [5.68, 1.278, 10.607], [0.179, 8.973, 6.229], [4.008, 6.889, 5.392], [3.392, 2.081, 8.68], [5.607, 4.732, 5.762], [1.742, 3.051, 11.666], [7.649, 8.38, 6.568], [3.836, 6.4, 8.536], [9.908, 4.815, 6.257], [5.872, 1.86, 6.113], [2.592, 1.201, 15.287], [5.21, 6.528, 7.685], [1.057, 8.041, 10.128], [9.736, 10.492, 11.106], [7.77, 8.082, 8.178], [3.457, 8.012, 11.399], [9.297, 6.752, 10.029], [9.162, 8.438, 5.93], [3.307, 0.58, 8.058], [7.939, 6.804, 9.132], [0.334, 0.5, 12.173], [0.862, 2.88, 13.054], [0.934, 4.253, 6.152], [2.191, 4.613, 11.718], [4.21, 3.451, 8.944], [7.02, 0.614, 9.913], [3.025, 1.967, 11.654], [1.031, 9.363, 9.184], [6.528, 8.231, 11.219], [0.987, 2.714, 5.53], [4.645, 3.586, 10.514], [1.383, 4.032, 7.681], [1.86, 5.415, 5.518], [4.829, 0.07, 7.806], [1.0, 2.903, 10.217], [8.375, 0.86, 10.86], [2.594, 0.757, 6.603], [7.766, 3.491, 6.598], [5.264, 2.562, 12.938], [0.278, 0.039, 5.723], [2.464, 6.873, 5.989], [5.007, 8.29, 11.784], [0.528, 1.597, 7.912], [10.301, 7.528, 11.007], [1.073, 1.298, 6.382], [4.978, 5.183, 17.887], [9.713, 6.925, 15.532], [9.067, 5.116, 19.486], [2.522, 8.735, 23.187], [1.052, 8.738, 21.794], [10.11, 5.075, 17.732], [9.022, 8.746, 21.586], [2.524, 1.733, 23.186], [9.07, 8.897, 19.36], [7.57, 8.116, 18.338], [10.389, 9.072, 17.835], [1.376, 10.487, 23.608], [10.126, 1.757, 17.764], [2.523, 5.231, 23.184], [10.44, 3.485, 22.071], [2.263, 4.724, 18.108], [7.777, 5.237, 23.171], [3.821, 6.984, 23.557], [5.186, 6.986, 22.081], [3.763, 1.558, 19.484], [3.82, 10.484, 23.562], [7.63, 3.395, 19.737], [10.18, 3.831, 15.593], [2.591, 10.188, 19.238], [9.023, 1.736, 21.589], [4.982, 10.444, 19.956], [1.055, 5.234, 21.788], [5.184, 10.486, 22.084], [3.609, 5.399, 19.433], [9.691, 1.189, 14.511], [5.005, 1.974, 17.98], [2.569, 7.134, 19.321], [3.769, 8.74, 21.601], [7.599, 2.614, 17.137], [7.577, 5.332, 18.034], [4.7, 3.512, 19.942], [2.05, 2.09, 18.58], [6.298, 8.737, 21.788], [5.187, 3.485, 22.081], [0.905, 3.41, 17.436], [10.257, 3.515, 19.891], [6.3, 1.734, 21.794], [6.836, 6.68, 15.866], [10.442, 6.986, 22.07], [3.882, 8.648, 19.493], [9.073, 6.989, 23.539], [6.63, 10.484, 23.606], [7.775, 8.737, 23.173], [9.026, 5.238, 21.586], [6.141, 6.924, 17.717], [1.376, 3.486, 23.608], [9.072, 10.488, 23.549], [3.772, 1.732, 21.6], [10.312, 0.131, 19.956], [1.014, 0.24, 18.144], [4.677, 8.334, 17.638], [7.778, 1.735, 23.177], [10.438, 10.488, 22.074], [3.82, 3.481, 23.557], [8.37, 2.452, 15.265], [8.914, 1.777, 19.452], [6.3, 5.237, 21.787], [6.631, 3.489, 23.602], [1.379, 6.983, 23.602], [5.118, 6.922, 19.907], [9.071, 3.487, 23.542], [8.708, 5.434, 16.143], [3.772, 5.232, 21.601], [6.207, 3.568, 18.336], [1.054, 1.737, 21.792], [6.632, 6.988, 23.601], [6.824, 1.323, 14.723], [9.829, 6.976, 19.89], [8.872, 9.005, 14.34], [2.654, 9.364, 11.749], [0.397, 1.363, 13.545], [0.996, 3.741, 14.542], [1.503, 7.058, 16.772], [7.301, 7.92, 12.595], [1.906, 2.706, 15.629], [5.863, 5.727, 13.516], [1.946, 10.493, 12.477], [7.77, 4.289, 14.707], [7.895, 0.15, 19.087], [5.398, 1.698, 14.237], [1.879, 0.617, 13.922], [4.191, 1.239, 15.088], [6.181, 10.5, 17.022]]}, "structure_after_r2SCAN": {"cell_angstrom": [10.5, 10.5, 29.0], "elements": "O O Si O Si O Si O O O O Si O Si O O Si O O O O O O Si O O O O Si O O O Si Si Si O O Si O O Si O Si O O Si Si O O Si O Si Si O Si Si O O O O O O O O O O O Si O O Si Si O O Hf Hf O O O Hf Hf O O O O Hf Hf O Hf O Hf Hf O O O O O O O Hf Hf O O O O O O O O O Hf Hf O O O Hf Hf O O Hf O Hf O O O O Hf O Hf Hf O Hf Hf O O O O O Hf O Hf O O O O Ra O Be Be Ra O O Ra Be O O Be O O Ra", "tags": "0000110011101101010100000011000010000101101100111010111101000110010010101112212211121221222121112122111121111221121212222122211122211222121212211111111111111111", "positions_angstrom": [[2.664, 7.051, 7.609], [5.564, 3.476, 8.08], [6.219, 0.589, 7.11], [2.446, 10.055, 9.02], [1.826, 5.818, 12.628], [6.834, 9.522, 10.161], [6.163, 3.412, 6.58], [1.375, 8.033, 5.576], [9.636, 8.923, 11.636], [6.68, 6.887, 10.18], [2.399, 0.17, 16.235], [8.824, 4.387, 7.398], [3.039, 6.906, 12.492], [4.778, 2.334, 11.441], [7.292, 1.156, 8.222], [0.421, 6.555, 12.149], [5.41, 6.345, 6.086], [3.7, 7.234, 9.925], [6.736, 7.254, 5.777], [10.433, 10.4, 9.677], [0.376, 8.959, 7.828], [8.032, 5.595, 8.078], [9.531, 3.603, 8.638], [0.558, 3.048, 8.66], [3.46, 4.846, 8.659], [6.916, 9.828, 6.376], [1.774, 5.208, 14.104], [5.734, 1.296, 10.579], [0.179, 8.973, 6.229], [4.008, 6.889, 5.392], [3.392, 2.081, 8.68], [5.607, 4.732, 5.762], [1.829, 3.073, 11.595], [7.649, 8.38, 6.568], [3.836, 6.4, 8.536], [9.908, 4.815, 6.257], [5.872, 1.86, 6.113], [2.795, 1.245, 15.087], [5.21, 6.528, 7.685], [1.046, 8.018, 10.097], [9.776, 10.494, 11.102], [7.77, 8.082, 8.178], [3.5, 8.026, 11.368], [9.254, 6.784, 10.067], [9.162, 8.438, 5.93], [3.307, 0.58, 8.058], [7.925, 6.805, 9.134], [0.442, 0.558, 12.051], [0.954, 2.896, 12.964], [0.934, 4.253, 6.152], [2.247, 4.64, 11.58], [4.21, 3.451, 8.944], [7.068, 0.619, 9.899], [3.135, 2.028, 11.592], [1.032, 9.352, 9.186], [6.538, 8.246, 11.152], [0.987, 2.714, 5.53], [4.73, 3.634, 10.475], [1.383, 4.032, 7.681], [1.86, 5.415, 5.518], [4.829, 0.07, 7.806], [1.038, 2.872, 10.184], [8.407, 0.86, 10.861], [2.594, 0.757, 6.603], [7.766, 3.491, 6.598], [5.428, 2.698, 12.844], [0.278, 0.039, 5.723], [2.464, 6.873, 5.989], [5.034, 8.362, 11.731], [0.528, 1.597, 7.912], [10.308, 7.537, 11.025], [1.073, 1.298, 6.382], [5.175, 5.27, 17.531], [9.946, 6.957, 15.088], [9.25, 5.235, 19.113], [2.731, 8.839, 22.804], [1.261, 8.842, 21.41], [10.321, 5.272, 17.396], [9.232, 8.85, 21.203], [2.733, 1.838, 22.803], [9.259, 8.984, 18.995], [7.765, 8.186, 17.966], [10.557, 9.172, 17.463], [1.585, 10.591, 23.225], [10.312, 1.808, 17.38], [2.732, 5.336, 22.801], [10.649, 3.589, 21.688], [2.485, 4.812, 17.783], [7.986, 5.341, 22.788], [4.03, 7.088, 23.174], [5.395, 7.09, 21.698], [3.939, 1.646, 19.125], [4.029, 10.589, 23.179], [7.803, 3.533, 19.483], [10.343, 3.839, 15.396], [2.777, 10.278, 18.938], [9.232, 1.84, 21.206], [5.186, 10.539, 19.552], [1.264, 5.338, 21.405], [5.393, 10.59, 21.701], [3.815, 5.509, 19.072], [9.85, 1.146, 14.394], [5.122, 2.14, 17.618], [2.77, 7.229, 18.988], [3.978, 8.844, 21.218], [7.847, 2.5, 17.112], [7.757, 5.387, 17.682], [4.917, 3.622, 19.601], [2.191, 2.177, 18.333], [6.507, 8.841, 21.405], [5.396, 3.589, 21.698], [1.064, 3.534, 17.248], [10.464, 3.618, 19.438], [6.51, 1.838, 21.411], [7.092, 6.787, 15.505], [10.651, 7.09, 21.687], [4.069, 8.733, 19.108], [9.282, 7.093, 23.156], [6.839, 10.588, 23.223], [7.984, 8.841, 22.79], [9.235, 5.342, 21.203], [6.343, 6.99, 17.324], [1.585, 3.59, 23.225], [9.281, 10.593, 23.166], [3.981, 1.837, 21.217], [10.493, 0.233, 19.59], [1.189, 0.32, 17.834], [4.822, 8.344, 17.24], [7.987, 1.839, 22.794], [10.647, 10.593, 21.691], [4.029, 3.585, 23.174], [8.621, 2.442, 15.206], [9.022, 1.872, 19.024], [6.51, 5.341, 21.404], [6.84, 3.593, 23.219], [1.588, 7.087, 23.219], [5.332, 7.032, 19.542], [9.28, 3.591, 23.159], [8.941, 5.533, 15.802], [3.981, 5.336, 21.218], [6.385, 3.664, 18.062], [1.263, 1.841, 21.409], [6.841, 7.092, 23.218], [7.031, 1.403, 14.572], [10.011, 7.079, 19.55], [8.73, 9.053, 14.362], [2.662, 9.355, 11.668], [0.537, 1.369, 13.445], [1.164, 3.736, 14.405], [1.744, 7.213, 16.389], [7.37, 7.932, 12.464], [2.089, 2.723, 15.449], [6.082, 5.585, 13.213], [1.973, 10.484, 12.374], [7.924, 4.231, 14.578], [8.066, 0.193, 18.83], [5.618, 1.782, 14.093], [2.022, 0.656, 13.766], [4.383, 1.281, 14.846], [6.278, 10.561, 16.802]]}, "run_times": ["melt and quench of 2 cells with the learned potential PET-MAD, 64 runs (160 atoms): 2,158 to 6,108 s each on 4 vCPUs (AMD EPYC, Intel Xeon).", "r²SCAN relaxation, 128 runs (160 atoms): 242 to 1,417 s each on 16 vCPUs (AMD EPYC, Intel Xeon).", "HSE06 single point, 4 runs (160 atoms): 644 to 973 s each on 16 vCPUs (AMD EPYC, Intel Xeon)."]}